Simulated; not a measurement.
{"formula": "La4Rh3Si", "space_group": "Pmm2", "property": "relaxed structure and formation energy", "method": {"name": "r²SCAN", "program": "dft", "known_error": "On alloys and other crystals with few anions or none in our tests, it missed measured formation enthalpies by 0.05 eV per atom and volumes by 1.5% on average. Its competing phases and elements may have used any of our builds. Put on one zero, their energies agreed within 0.13 meV per atom in nine of ten, but about one magnetic run in fifty ended in another state."}, "notes": ["A learned potential took the relaxation's first steps, and DFT finished it. No distortion of lower symmetry was looked for, except any that an order of spins or orbitals brings, so the crystal may be unstable against one.", "The hull is built from a list of measured and predicted phases of these elements, in the same method. Most of those were relaxed by a learned potential and then loosely by DFT, which in a few left the potential's cell as it was.", "In our tests the cohesive energies of 22 transition metals missed by 0.4 eV per atom on average, and a compound carries its elements' errors in proportion.", "The states at the Fermi level are averaged over about 0.1 eV.", "A label such as La1 counts that element's sites, in the structure's order.", "The formation energy is relative to double hcp La, fcc Rh and diamond Si.", "Our list of phases has no other structure of this formula, so none was compared."], "values": {"formation_energy_eV_per_atom": -0.776, "energy_above_hull_meV_per_atom": 58, "cohesive_energy_eV_per_atom": 5.37, "band_gap_eV": 0.0, "states_at_fermi_level_per_eV_per_atom": 0.56, "unenhanced_sommerfeld_coefficient_mJ_per_K2_per_mol_of_atoms": 1.32, "density_g_per_cm3": 7.59, "volume_Å3_per_atom": 24.4, "magnetic_order": "none", "dimensions_of_bonding": 3, "is_polar": true, "nearest_neighbours_Å": {"Rh–Si": 2.52, "La–Rh": 2.81}, "neighbours": {"La1": "3 Rh (1 at 2.81 and 2 at 3.07 Å), 4 Si at 3.14 Å and 6 La (2 at 3.80 and 4 at 3.84 Å)", "La2": "5 Rh (1 at 2.83 and 4 at 3.14 Å), 2 Si at 3.06 Å and 6 La at 3.80 Å", "La3": "7 Rh (4 at 3.05, 1 at 3.22 and 2 at 3.29 Å) and 6 La (2 at 3.65 and 4 at 3.80 Å)", "La4": "6 Rh (4 at 3.04 and 2 at 3.23 Å), 1 Si at 3.30 Å and 6 La (2 at 3.65 and 4 at 3.84 Å)", "Rh1 and Rh2": "7 La at 2.81 to 3.29 Å and 2 Rh at 2.95 Å", "Rh3": "2 Si at 2.52 Å (116° apart) and 7 La (2 at 3.07, 4 at 3.14 and 1 at 3.22 Å)", "Si": "2 Rh at 2.52 Å (116° apart) and 7 La (2 at 3.06, 4 at 3.14 and 1 at 3.30 Å)"}, "lowest_mixture_of_other_formulas": [{"formula": "La4Rh3", "space_group": "I-43d", "share_of_atoms": 0.606, "formation_energy_eV_per_atom": -0.736, "structure_is_from": "the Materials Project"}, {"formula": "LaRhSi", "space_group": "P2_13", "share_of_atoms": 0.317, "formation_energy_eV_per_atom": -1.054, "structure_is_from": "the Materials Project"}, {"formula": "La5RhSi2", "space_group": "Pnma", "share_of_atoms": 0.077, "formation_energy_eV_per_atom": -0.703, "structure_is_by_analogy": true}], "energy_above_that_mixture_meV_per_atom": 58}, "structure": {"cell": {"a": 4.209, "b": 4.292, "c": 10.804}, "sites": [["La", "1a", 0, 0, 0], ["La", "1b", 0, 0.5, 0.2905], ["La", "1c", 0.5, 0, 0.5059], ["La", "1d", 0.5, 0.5, 0.7787], ["Rh", "1a", 0, 0, 0.7397], ["Rh", "1b", 0, 0.5, 0.5524], ["Rh", "1c", 0.5, 0, 0.2075], ["Si", "1d", 0.5, 0.5, 0.0844]], "relaxed_in": "r²SCAN", "before_relaxation": {"source": "a calculated one from the Alexandria database", "space_group": "Pmm2", "cell": {"a": 4.19, "b": 4.293, "c": 10.91}, "sites": [["La", "1a", 0, 0, 0], ["La", "1b", 0, 0.5, 0.2871], ["La", "1c", 0.5, 0, 0.5053], ["La", "1d", 0.5, 0.5, 0.7782], ["Rh", "1a", 0, 0, 0.7383], ["Rh", "1b", 0, 0.5, 0.5506], ["Rh", "1c", 0.5, 0, 0.2071], ["Si", "1d", 0.5, 0.5, 0.0804]]}}, "notes_on_the_results": {"notes": ["No lower state came from starting with parallel spins."]}, "run_times": {"relaxation_and_ground_state": ["The learned potential PET-MAD, first guess at the structure, which DFT may not use (8 atoms): 10 s on 4 vCPUs (Intel Xeon).", "r²SCAN single point, 5 runs (8 atoms): from 16 s (168 k-points, light settings) to 39 s (432 k-points) on 4 vCPUs (AMD EPYC), summing to 2.2 min.", "r²SCAN relaxation (8 atoms, 210 k-points, 8 steps): 20 s on 16 vCPUs (AMD EPYC).", "r²SCAN single point with band energies (8 atoms, 240 k-points, bands at 219 k-points): 16 s on 16 vCPUs (AMD EPYC).", "Together these used 19 vCPU-minutes."]}}